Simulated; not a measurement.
{"formula": "Cr4Al8Si3", "space_group": "P-1", "property": "relaxed structure and formation energy", "method": {"name": "r²SCAN", "program": "dft", "known_error": "On magnetic metals in our tests, it missed measured formation enthalpies by 0.08 eV per atom and volumes by 2% on average. Its competing phases and elements may have used any of our builds. Put on one zero, their energies agreed within 0.13 meV per atom in nine of ten, but about one magnetic run in fifty ended in another state."}, "notes": ["A learned potential took the relaxation's first steps, and DFT finished it. No distortion of lower symmetry was looked for, except any that an order of spins or orbitals brings, so the crystal may be unstable against one.", "The hull is built from a list of measured and predicted phases of these elements, in the same method. Most of those were relaxed by a learned potential and then loosely by DFT, which in a few left the potential's cell as it was.", "In our tests the cohesive energies of 22 transition metals missed by 0.4 eV per atom on average, and a compound carries its elements' errors in proportion.", "A label such as Cr1 counts that element's sites, in the structure's order.", "The formation energy is relative to antiferromagnetic bcc Cr, fcc Al and diamond Si.", "Our list of phases has no other structure of this formula, so none was compared.", "The relaxed crystal is itself among the listed phases, one from the Materials Project.", "r²SCAN puts the magnetic metals Cr, Fe and Co too low in energy beside many of their compounds, so one that has been made can seem unstable, most of all where that element is among its competing phases. In our tests, the formation energies of CoSb, Co₂P, Zr₂Co, HfCo₂, FeGe, FeSi and Cr₃Si lay about 0.1 to 0.2 eV per atom above measured ones, but those of Pt's alloys with Cr or Fe (CrPt₃, FePt, FePt₃ and Fe₃Pt) lay about as far below.", "r²SCAN can give a metal moments that are too large, or that the real one lacks, and can choose the wrong order."], "caution": "Some of these results are doubtful; see the notes after them.", "values": {"formation_energy_eV_per_atom": -0.085, "energy_above_hull_meV_per_atom": 129, "cohesive_energy_eV_per_atom": 3.86, "band_gap_eV": 0.0, "states_at_fermi_level_per_eV_per_atom": 0.22, "unenhanced_sommerfeld_coefficient_mJ_per_K2_per_mol_of_atoms": 0.51, "density_g_per_cm3": 4.04, "volume_Å3_per_atom": 13.94, "magnetic_order": "antiferromagnetic", "kind_of_order_is_decided_in_this_method": true, "net_moment_μB_per_formula_unit": 0.0, "dimensions_of_bonding": 3, "is_polar": false, "nearest_neighbours_Å": {"Cr–Si": 2.27, "Cr–Al": 2.42, "Al–Si": 2.5}, "neighbours": {"Cr1": "9 Al at 2.42 to 2.81 Å, 1 Si at 2.72 Å and 1 Cr at 2.88 Å", "Cr2": "4 Si at 2.27 to 2.66 Å and 6 Al at 2.54 to 2.78 Å", "Al1": "3 Cr (1 at 2.42, 1 at 2.54 and 1 at 2.81 Å), 7 Al at 2.57 to 3.12 Å and 2 Si at 2.69 and 3.12 Å", "Al2": "1 Si at 2.50 Å, 4 Cr at 2.54 to 2.59 Å and 6 Al at 2.64 to 3.00 Å", "Al3": "4 Cr at 2.54 to 2.78 Å, 6 Al (5 at 2.57 to 2.67 and 1 at 3.00 Å) and 1 Si at 2.86 Å", "Al4": "4 Cr at 2.58 to 2.78 Å, 5 Al at 2.62 to 3.12 Å and 4 Si at 2.75 to 2.91 Å", "Si1": "2 Cr at 2.27 Å (180° apart), 6 Al (2 at 2.69, 2 at 2.75 and 2 at 2.85 Å) and 2 Si at 2.83 Å", "Si2": "4 Cr at 2.47 to 2.72 Å, 5 Al at 2.50 to 3.12 Å and 3 Si (1 at 2.66, 1 at 2.83 and 1 at 2.97 Å)"}, "lowest_mixture_of_other_formulas": [{"formula": "CrAl3", "space_group": "I4/mmm", "share_of_atoms": 0.711, "formation_energy_eV_per_atom": -0.201, "structure_is_from": "the Materials Project"}, {"formula": "CrSi2", "space_group": "I4/mmm", "share_of_atoms": 0.267, "formation_energy_eV_per_atom": -0.267, "structure_is_from": "the Materials Project"}, {"formula": "Si", "share_of_atoms": 0.022}], "energy_above_that_mixture_meV_per_atom": 129}, "structure": {"cell": {"a": 4.892, "b": 5.156, "c": 8.843, "alpha": 106.5, "beta": 90.04, "gamma": 101.67}, "sites": [["Cr", "2i", 0.3105, 0.14, 0.6002], ["Cr", "2i", 0.3259, 0.3861, 0.1226], ["Al", "2i", 0.069, 0.1592, 0.3167], ["Al", "2i", 0.1614, 0.7025, 0.3671], ["Al", "2i", 0.4018, 0.6537, 0.6261], ["Al", "2i", 0.4907, 0.9044, 0.1288], ["Si", "1a", 0, 0, 0], ["Si", "2i", 0.1588, 0.4561, 0.877]], "relaxed_in": "r²SCAN", "before_relaxation": {"source": "a calculated one from the Alexandria database", "space_group": "P-1", "cell": {"a": 4.931, "b": 5.155, "c": 8.861, "alpha": 106.52, "beta": 90.4, "gamma": 101.4}, "sites": [["Cr", "2i", 0.2978, 0.1468, 0.6002], ["Cr", "2i", 0.3239, 0.3842, 0.1235], ["Al", "2i", 0.0605, 0.1702, 0.3207], ["Al", "2i", 0.1752, 0.7165, 0.365], ["Al", "2i", 0.4132, 0.6607, 0.6239], ["Al", "2i", 0.494, 0.9032, 0.129], ["Si", "1a", 0, 0, 0], ["Si", "2i", 0.1604, 0.457, 0.8742]]}}, "notes_on_the_results": {"notes": ["The states at the Fermi level are averaged over about 0.1 eV. Its bands overlap so little that this average may be what gives it most of them, so they and the Sommerfeld coefficient are only rough.", "The CrSi₂ in the mixture lies 21 meV per atom below a measured form, which is in space group P6_422 (COD 1532201).", "It has no gap, as the valence and conduction bands overlap, by at least 0.14 eV."]}, "run_times": {"relaxation_and_ground_state": ["The learned potential PET-OMat, first guess at the structure, which DFT may not use (15 atoms): 8 s on 4 vCPUs (AMD EPYC).", "r²SCAN single point (15 atoms, 48 k-points, spin-polarised): 25 s on 4 vCPUs (AMD EPYC).", "r²SCAN single point, 4 runs (15 atoms, spin-polarised, light settings): from 71 s (224 k-points) to 4.5 min (216 k-points) on 16 vCPUs, summing to 10 min.", "r²SCAN relaxation, 3 runs (spin-polarised): from 35 s (15 atoms, 216 k-points, 6 steps) to 64 s (30 atoms, 96 k-points, 9 steps) on 16 vCPUs, summing to 2.4 min.", "r²SCAN single point, 44 runs: from 12 s (15 atoms, 224 k-points, light settings) to 86 s (30 atoms, 240 k-points, spin-polarised) on 16 vCPUs, summing to 20 min.", "r²SCAN single point with band energies, 3 runs (30 atoms, 240 k-points, spin-polarised): from 68 s (bands at 30 k-points) to 1.9 min (bands at 314 k-points) on 16 vCPUs (AMD EPYC), summing to 4.3 min.", "Together these used 9.7 vCPU-hours."]}}